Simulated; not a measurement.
{"formula": "NdGaO3", "space_group": "Pnma", "property": "relaxed structure and ground state", "method": {"name": "r²SCAN0", "program": "our DFT code", "in_general": "The crystal is relaxed with density functional theory in our DFT code, a plane-wave PAW code, using r²SCAN0, a hybrid of r²SCAN with a quarter of exact exchange, with spin. DFT starts from a learned potential's guess (PET-MAD or PET-OMat) where that lies near the starting structure, and from the starting structure too where the guess goes far. A few collinear magnetic orders are tried wherever a moment survives, and the relaxation keeps the starting symmetry unless such an order lowers it. All this is at 0 K, for perfectly ordered crystals, without zero-point energy, spin–orbit coupling, a Hubbard U or long-range dispersion forces. Here r²SCAN relaxes each crystal first and searches its magnetic orders. r²SCAN0 then relaxes it again on a coarser k-mesh, and its energy is corrected to the usual mesh by the change that r²SCAN shows between the two. In HSE06, where we tested it, that leaves an error of about 2 meV per atom in an insulator, and up to 20 in a metal. Where both functionals give a crystal no moments and a gap of over 0.15 eV, and r²SCAN shows that the coarser mesh displaces its structure, that is corrected in the same way.", "caveats": ["Holding 4f in the core can leave false steps in formation energy against La and Lu, which keep it in the valence. We haven't measured them in r²SCAN0. A frozen 4f shell overstates the lanthanides' contraction. In our r²SCAN tests against measured cells, insulators' volumes were typically 2% too large with Pr or Nd and 1 to 2% too small with Dy to Tm, against 0.5% too large with Y, La or Lu.", "Our PAW files hold the 4f electrons of Nd in the core, as those of a trivalent ion, so its 4f moments and levels are left out unless a method treats that shell by name."]}, "notes": ["Nd is calculated as trivalent, with its 4f electrons held in the core, so their moment and levels are left out. Its PAW file is pslibrary's, regenerated by Quantum ESPRESSO 7.5's atomic code with an added f projector that was set by agreement with VASP.", "Holding 4f in the core can leave false steps in formation energy against La and Lu, which keep it in the valence. We haven't measured them in r²SCAN0. A frozen 4f shell overstates the lanthanides' contraction. In our r²SCAN tests against measured cells, insulators' volumes were typically 2% too large with Pr or Nd and 1 to 2% too small with Dy to Tm, against 0.5% too large with Y, La or Lu."], "structure": {"cell": {"a": 5.477, "b": 7.668, "c": 5.403}, "sites": [["Nd", "4c", 0.0429, 0.25, 0.4899], ["Ga", "4a", 0, 0, 0], ["O", "4c", 0.4831, 0.25, 0.5779], ["O", "8d", 0.2127, 0.5417, 0.7133]], "relaxed_in": "r²SCAN0", "starting_structure": "a measured one from the Crystallography Open Database", "before_relaxation": {"space_group": "Pnma", "cell": {"a": 5.495, "b": 7.687, "c": 5.418}, "sites": [["Nd", "4c", 0.0427, 0.25, 0.4909], ["Ga", "4a", 0, 0, 0], ["O", "4c", 0.4819, 0.25, 0.5803], ["O", "8d", 0.2092, 0.5426, 0.7098]]}}, "values": {"volume_Å3_per_atom": 11.35, "density_g_per_cm3": 7.67, "formation_energy_eV_per_atom": -3.009, "band_gap_eV": 7.13, "least_direct_gap_eV": 7.18, "magnetic_order_without_4f_moments": "none"}, "measured": ["Measured at an unlisted temperature: a = 5.495 Å, b = 7.687 Å and c = 5.418 Å (Vasylechko et al., Journal of Alloys and Compounds 297, 46, 2000; COD 1522094). The relaxed volume is 0.8% smaller. In the measured cell, the relaxed fractional coordinates put every atom within 0.03 Å of its measured place."], "notes_on_the_results": {"notes": ["Relaxed NdGaO₃: space group Pnma, 20 atoms in the primitive cell, 11.35 Å³ per atom, 7.67 g/cm³", "Neighbours: Nd has 10 O (8 at 2.36 to 2.71 and 2 at 3.09 to 3.10 Å) [2 more O at 3.29 Å]. Ga has 6 O (4 at 1.96 and 2 at 1.98 Å) [GaO₆ octahedron]. O1 has 2 Ga at 1.96 Å (155° apart) and 4 Nd (2 at 2.36 to 2.46 and 2 at 3.09 to 3.10 Å). O2 has 2 Ga at 1.96 and 1.98 Å (155° apart) and 3 Nd (1 at 2.39, 1 at 2.56 and 1 at 2.71 Å). The shortest Nd–Ga distance is 3.15 Å, Nd–Nd 3.77 Å and Ga–Ga 3.83 Å.", "Formation energy: −3.009 eV per atom, from double hcp Nd (space group P6_3/mmc), α-Ga (space group Cmce) and O₂ molecules.", "Magnetism: no moments. Nd's 4f moment is left out, since its 4f electrons are held in the core.", "r²SCAN had relaxed the crystal to 11.57 Å³ per atom.", "Band gap (r²SCAN0): 7.13 eV, indirect, from the zone-boundary point k = (0.5, 0, 0.5) to Γ. The least direct gap is 7.18 eV, at Γ. On this structure r²SCAN's gap is 4.82 eV, and its least direct gap is 4.90 eV. Here k is in the reciprocal axes of the conventional cell."]}, "run_times": {"this_calculation": ["The learned potential PET-OMat, first guess at the structure, which DFT may not use (20 atoms): 8 s on 4 vCPUs (AMD EPYC).", "Our DFT code, r²SCAN single point, 4 runs (20 atoms): from 7 s (18 k-points) to 21 s (36 k-points, spin-polarised) on 4 vCPUs (Intel Xeon), summing to 67 s.", "Our DFT code, r²SCAN relaxation (20 atoms, 36 k-points, 5 steps): 15 s on 4 vCPUs (Intel Xeon 6975P-C).", "Our DFT code, r²SCAN0 relaxation (20 atoms, 18 k-points, 6 steps): 3.1 min on 16 vCPUs (Intel Xeon).", "Our DFT code, r²SCAN single point with band energies (20 atoms, 36 k-points, bands at 73 k-points): 10 s on 16 vCPUs (Intel Xeon).", "Our DFT code, r²SCAN single point with band energies (20 atoms, 36 k-points, bands at 15 k-points): 12 s on 4 vCPUs (Intel Xeon).", "Our DFT code, r²SCAN0 single point with band energies (20 atoms, 24 k-points, bands at 2 k-points): 34 s on 16 vCPUs (AMD EPYC).", "Together these used 68 vCPU-minutes."]}}